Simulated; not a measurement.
{"formula": "BaSr3Sn2", "space_group": "Pmc2_1", "property": "orbital make-up of the electronic states", "method": {"name": "r²SCAN, with Löwdin's projections of the states", "program": "our DFT code", "known_error": "In our tests on 61 crystals, our DFT code and VASP agreed within 0.05 eV on a centre and 1 point on a share nine times in ten, but another choice of orbitals often changes a share by 10 to 60% of itself, and typically moves a centre by 0.1 eV, or by 0.3 for an early metal's d and 0.7 for a metal's p."}, "notes": ["Our DFT code projects the states on free atoms' orbitals, made orthogonal by Löwdin's method, and our own script averages over energy, so counts and shares are approximate.", "A shell's centre is the mean energy of the middle 80% of its filled states, over all its element's atoms, and its marks are the means around their 10% and 90% points. Its count includes its share of the bonds, so a formally empty shell has one too.", "Energies are from the valence-band top, and states are counted down to −17 eV. A shell may have gaps between its marks, so its centre is a mean and needn't be a level. Weight in a distant band can pull a mark far out, and the centre too.", "The shares of the highest filled and the lowest empty state are means over any states that are degenerate with them. Those within 0.3 eV can differ, since a flatter band nearby can outweigh that state.", "The rest of the states lies in shells that aren't named, such as most elements' outer s, or in no orbital, as between the atoms. Most metals' empty p shells aren't projected on, so their neighbours' counts and shares take in part of that weight.", "The empty d shells of Ba and Sr are projected on for the shares, and not for the counts.", "The d shells of Ba and Sr are wide enough to take in part of the neighbours' states, so their weight in the filled states can be too high.", "These states are calculated without spin–orbit coupling, which would split Ba 5p and Sn 5p."], "caution": "The crystal's structure or ground state is in some doubt; see the notes after the results.", "structure": {"cell": {"a": 5.43, "b": 10.134, "c": 8.721}, "sites": [["Ba", "2a", 0, 0.07, 0], ["Sr", "2a", 0, 0.3279, 0.3704], ["Sr", "2b", 0.5, 0.178, 0.6709], ["Sr", "2b", 0.5, 0.4281, 0.0436], ["Sn", "2a", 0, 0.358, 0.7614], ["Sn", "2b", 0.5, 0.147, 0.2781]], "relaxed_in": "r²SCAN", "starting_structure": "a calculated one from the Alexandria database"}, "values": {"filled_shells": {"Ba 5p": {"electrons_per_atom": 6.0, "centre_eV": -14.02, "lower_mark_eV": -14.1, "upper_mark_eV": -13.9}, "Sn 5s": {"electrons_per_atom": 1.7, "centre_eV": -6.32, "lower_mark_eV": -6.6, "upper_mark_eV": -5.6}, "Sn 5p": {"electrons_per_atom": 4.5, "centre_eV": -0.88, "lower_mark_eV": -1.9, "upper_mark_eV": -0.3}}, "shares_within_0.3_eV_of_the_valence_band_top_percent": {"Sn 5p": 65, "Sr 4d": 22, "Ba 5d": 8, "the rest": 4}, "shares_within_0.3_eV_of_the_conduction_band_bottom_percent": {"Sr 4d": 47, "Ba 5d": 34, "Sn 5p": 7, "Sn 5s": 1, "the rest": 12}, "shares_of_the_highest_filled_state_percent": {"Sn 5p": 88, "Sr 4d": 6, "Ba 5d": 1, "the rest": 5}, "shares_of_the_lowest_empty_state_percent": {"Sr 4d": 48, "Ba 5d": 34, "Sn 5s": 1, "Sn 5p": 1, "the rest": 16}}, "ground_state": {"method": "r²SCAN", "program": "our DFT code", "energy_above_hull_meV_per_atom": 4, "magnetic_order": "none"}, "notes_on_the_results": {"notes": ["The highest energy at which Ba 5p holds most of the states is −13.90 eV, and the next band begins 6.95 eV above that.", "The remaining notes are on the crystal's structure and ground state.", "In r²SCAN, a gap as narrow as this crystal's is often half the real one, or less."]}, "run_times": {"this_property": ["Our DFT code, r²SCAN single point with density of states, 2 runs (12 atoms, 72 k-points, 420-point k-mesh for the density of states): 60 to 75 s each on 16 vCPUs (AMD EPYC).", "Of these, the runs added for the analysis of the shells (methods run: r²SCAN) used 20 vCPU-minutes.", "Of these, the runs added for the analysis of the band edges (methods run: r²SCAN) used 16 vCPU-minutes.", "A calculation may also rest on runs that weren't added for it."]}}